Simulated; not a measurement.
{"formula": "Hg5TeS4", "space_group": "P3m1", "property": "a calculation that gave no result", "of": {"calculation": "the study of a defect", "settings": {"put": "vacancy", "on": "S", "light": true}}, "method": {"name": "the study of a defect, for the crystal as relaxed in r²SCAN+rVV10", "program": "dft"}, "caution": "The crystal's structure or ground state is in some doubt; see the notes after the results.", "structure": {"cell": {"a": 4.249, "c": 34.92}, "sites": [["Hg", "1a", 0, 0, 0], ["Hg", "1a", 0, 0, 0.1915], ["Hg", "1a", 0, 0, 0.3826], ["Hg", "1a", 0, 0, 0.5746], ["Hg", "1a", 0, 0, 0.7882], ["Hg", "1b", "1/3", "2/3", 0.0958], ["Hg", "1b", "1/3", "2/3", 0.2871], ["Hg", "1b", "1/3", "2/3", 0.4782], ["Hg", "1b", "1/3", "2/3", 0.6926], ["Hg", "1b", "1/3", "2/3", 0.9052], ["Te", "1a", 0, 0, 0.6558], ["Te", "1a", 0, 0, 0.8685], ["S", "1a", 0, 0, 0.0732], ["S", "1a", 0, 0, 0.2651], ["S", "1a", 0, 0, 0.4566], ["S", "1b", "1/3", "2/3", 0.1692], ["S", "1b", "1/3", "2/3", 0.3609], ["S", "1b", "1/3", "2/3", 0.5523], ["S", "1b", "1/3", "2/3", 0.7646], ["S", "1b", "1/3", "2/3", 0.9771]], "relaxed_in": "r²SCAN+rVV10", "starting_structure": "a calculated one from the Alexandria database"}, "ground_state": {"method": "r²SCAN+rVV10", "program": "dft", "energy_above_hull_meV_per_atom": 63, "magnetic_order": "none"}, "notes_on_the_results": {"notes": ["The crystal has no gap in HSE06, so its defects have no levels.", "The remaining notes are on the crystal's structure and ground state.", "The ground state's bands, in r²SCAN+rVV10, touch or overlap only slightly, and that functional can close a real gap."]}, "run_times": {"this_calculation": ["r²SCAN single point (20 atoms, 27 k-points): 25 s on 4 vCPUs (Intel Xeon 6975P-C).", "r²SCAN single point (20 atoms, 225 k-points): 20 s on 16 vCPUs (AMD EPYC).", "r²SCAN single point with band energies, 4 runs (20 atoms, 144 k-points): from 21 s (bands at 14 k-points) to 88 s (bands at 172 k-points) on 16 vCPUs (AMD EPYC), summing to 2.7 min.", "HSE06 single point with band energies (20 atoms, 49 k-points, bands at 3 k-points): 3.5 min on 32 vCPUs (AMD EPYC).", "Together these used 2.7 vCPU-hours."]}}